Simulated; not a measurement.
{"formula": "C11H8N4", "space_group": "P2_1/m", "property": "orbital make-up of the electronic states", "method": {"name": "r²SCAN+rVV10, with Löwdin's projections of the states", "program": "our DFT code", "known_error": "In our tests on 61 crystals, our DFT code and VASP agreed within 0.05 eV on a centre and 1 point on a share nine times in ten, but another choice of orbitals often changes a share by 10 to 60% of itself, and typically moves a centre by 0.1 eV, or by 0.3 for an early metal's d and 0.7 for a metal's p."}, "notes": ["Our DFT code projects the states on free atoms' orbitals, made orthogonal by Löwdin's method, and our own script averages over energy, so counts and shares are approximate.", "A shell's centre is the mean energy of the middle 80% of its filled states, over all its element's atoms, and its marks are the means around their 10% and 90% points. Its count includes its share of the bonds, so a formally empty shell has one too.", "What a shell has below the lowest energy that is counted, as in the 2s bands of N, O and F, is left out, so its count can be short.", "Energies are from the valence-band top, and states are counted down to −12 eV. A shell may have gaps between its marks, so its centre is a mean and needn't be a level. Weight in a distant band can pull a mark far out, and the centre too.", "The shares of the highest filled and the lowest empty state are means over any states that are degenerate with them. Those within 0.3 eV can differ, since a flatter band nearby can outweigh that state.", "The rest of the states lies in shells that aren't named, such as most elements' outer s, or in no orbital, as between the atoms."], "caution": "The crystal's structure or ground state is in some doubt; see the notes after the results.", "values": {"filled_shells": {"C 2p": {"electrons_per_atom": 2.6, "centre_eV": -4.33, "lower_mark_eV": -8.7, "upper_mark_eV": -1.3}, "H 1s": {"electrons_per_atom": 0.7, "centre_eV": -4.62, "lower_mark_eV": -9.1, "upper_mark_eV": -1.5}, "N 2p": {"electrons_per_atom": 3.5, "centre_eV": -2.96, "lower_mark_eV": -7.9, "upper_mark_eV": -0.6}}, "shares_within_0.3_eV_of_the_valence_band_top_percent": {"C 2p": 54, "N 2p": 31, "H 1s": 14, "the rest": 1}, "shares_within_0.3_eV_of_the_conduction_band_bottom_percent": {"N 2p": 53, "C 2p": 44, "H 1s": 1, "the rest": 1}, "shares_of_the_highest_filled_state_percent": {"C 2p": 50, "N 2p": 37, "H 1s": 12, "the rest": 1}, "shares_of_the_lowest_empty_state_percent": {"N 2p": 53, "C 2p": 43, "H 1s": 2, "the rest": 2}}, "structure": {"cell": {"a": 3.788, "b": 13.037, "c": 9.004, "beta": 99.17}, "sites": [["C", "2e", 0.1151, 0.25, 0.1266], ["C", "4f", 0.0248, 0.6544, 0.9675], ["C", "4f", 0.2298, 0.6981, 0.1085], ["C", "4f", 0.3776, 0.1983, 0.6416], ["C", "4f", 0.4124, 0.5203, 0.6759], ["C", "4f", 0.4226, 0.6417, 0.2335], ["H", "2e", 0.406, 0.25, 0.1518], ["H", "2e", 1.0208, 0.25, 0.2349], ["H", "4f", 0.1877, 0.1032, 0.0087], ["H", "4f", 0.1969, 0.606, 0.9101], ["H", "4f", 0.2242, 0.1554, 0.5501], ["N", "4f", 0.2671, 0.586, 0.6018], ["N", "4f", 0.4118, 0.5413, 0.2238]], "relaxed_in": "r²SCAN+rVV10", "starting_structure": "a measured one from the Crystallography Open Database"}, "ground_state": {"method": "r²SCAN+rVV10", "program": "our DFT code", "energy_above_hull_meV_per_atom": 311, "magnetic_order": "none"}, "notes_on_the_results": {"notes": ["The remaining notes are on the crystal's structure and ground state.", "Its volume ends 8% smaller and its cell's a ends 6% shorter than in the measured structure from which it began. The calculation leaves out thermal and zero-point expansion.", "In our tests on crystals of molecules, so narrow a gap in r²SCAN+rVV10 was typically 25 to 40% narrower than HSE06's, which may itself be too narrow."]}, "run_times": {"this_property": ["Our DFT code, r²SCAN+rVV10 single point with density of states (46 atoms, 63 k-points, 525-point k-mesh for the density of states): 66 s on 16 vCPUs (AMD EPYC)."]}}